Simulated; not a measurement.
{"formula": "Ca2TiO4", "space_group": "Pnma", "property": "quasiparticle band gap", "method": {"name": "G₀W₀ from r²SCAN with the DFT code's correction for the incomplete basis, without phonons or spin–orbit coupling", "program": "The DFT code, with the basis correction from", "known_error": "In our tests on 28 compounds of Ti, V or Cr, G₀W₀ from r²SCAN with the basis correction and the self-energy's diagonal alone missed 9 measured band gaps by 0.3 eV on average (by 6% in the median) and by 0.9 at worst, and was too wide in 7 and too narrow in 2. It lay from 0.27 eV below to 2.61 eV above the 19 measured optical gaps, which excitons can lower, and differed from them by 32% in the median. Spin–orbit coupling was included in 24 of those tests."}, "notes": ["Excitons absorb light below this gap: by some tens of meV in a covalent semiconductor, by up to several tenths of an eV in an oxide, and by 1 to 4 eV where molecular ions or separate groups, such as NO₂⁻ or VO₄³⁻, hold them.", "Coordinates of k are in the reciprocal axes of the conventional cell."], "values": {"band_gap_eV": 6.7, "gap_type": "indirect", "valence_top_at": "zone-boundary point k = (0.5, 0, 0.5)", "conduction_bottom_at": "Γ", "least_direct_gap_eV": 6.87, "least_direct_gap_at": "Γ", "numerical_error_eV": 0.25, "quasiparticle_weight_at_valence_top": 0.76, "quasiparticle_weight_at_conduction_bottom": 0.82, "gap_between_the_same_states_in_r²SCAN_eV": 4.76, "gap_between_the_same_states_with_bare_exchange_eV": 14.7}, "structure": {"cell": {"a": 11.356, "b": 6.754, "c": 5.39}, "sites": [["Ca", "4a", 0, 0, 0], ["Ca", "4c", 0.2223, 0.25, 0.4929], ["Ti", "4c", 0.4038, 0.25, 0.9351], ["O", "4c", 0.0479, 0.25, 0.7152], ["O", "4c", 0.4071, 0.25, 0.2755], ["O", "8d", 0.1633, 0.5397, 0.2802]], "relaxed_in": "r²SCAN", "starting_structure": "a guess, made by putting other elements into another crystal's structure, and relaxing or resizing it with learned potentials"}, "ground_state": {"method": "r²SCAN", "program": "dft", "energy_above_hull_meV_per_atom": 0, "band_gap_eV": 4.76, "magnetic_order": "none"}, "notes_on_the_results": {"notes": ["On 18 k-points, with the screening and the empty bands cut off at 100 eV, G₀W₀'s gap is an unconverged 6.38 eV between the final edge states. Extrapolating the mesh, from 8 and 18 points, changes that by −0.01 eV. The DFT code's own correction for the incomplete basis, taken from two further runs on that finer mesh, one without it and one with it and with the program's own choice of bands and screening cutoff, changes it by +0.33 eV. The numerical error is about ±0.25 eV, mostly from the basis. The basis's share of that error isn't measured for this crystal, but is taken as 40% of the correction, and at least 0.25 eV.", "The compact d levels of Ti converge very slowly with the basis in GW, so where they form a band edge, the gap rests on the DFT code's correction for that basis, and may be off by a few tenths of an eV. Its accuracy isn't established for Ti, where the error may be larger.", "As is usual, this G₀W₀ takes only the self-energy's diagonal, and linearises the quasiparticle equation. The weights Z are from the runs without the basis correction.", "The DFT code gives the quasiparticle levels and their correction for the basis, and our own scripts extrapolate them in k-points and interpolate them onto a denser mesh of k-points."]}, "run_times": {"this_property": ["G₀W₀@r²SCAN quasiparticle energies with their ground state, 2 runs (28 atoms, 1,051 bands, 100 eV screening cutoff): 34 s (8 k-points) and 58 s (18 k-points) on 16 vCPUs (AMD EPYC).", "r²SCAN single point with band energies (28 atoms, 24 k-points, bands at 7 k-points): 23 s on 4 vCPUs (AMD EPYC).", "G₀W₀@r²SCAN quasiparticle energies without the basis correction, with their ground state (28 atoms, 18 k-points, 1,051 bands, 100 eV screening cutoff): 7.8 min on 4 vCPUs (Intel Xeon).", "G₀W₀@r²SCAN quasiparticle energies with the basis correction, with their ground state (28 atoms, 18 k-points, 673 bands, 100 eV screening cutoff): 9.6 min on 4 vCPUs (Intel Xeon).", "Together these used 96 vCPU-minutes."]}}